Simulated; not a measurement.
{"material": "amorphous SiO₂/largely crystalline HfO₂ with an oxide layer of 75% La and 25% Ba", "family": "dipole layers between amorphous silica and largely crystalline hafnia", "design": {"dopant": "La", "codopant": "Ba", "share": 25}, "added_cations_1e14_per_cm2": {"Ba": 1.81, "La": 5.44}, "method": "Learned potentials made this structure. NEP89 quenched the two films, and PET-MAD relaxed them, and then, with every mass set to 25 u, melted the middle of the stack at 5000 K, held it at 3200 K for 4.5 ps, cooled it to 1400 K in 9 ps and then to 100 K, and relaxed it. r²SCAN at 500 eV (PAW, Γ point, dipole correction) then relaxed it for up to 12 steps, towards 0.12 eV/Å. Atoms tagged 0 stayed where the potentials put them, and those tagged 2 moved as one body. The undoped stacks' and crystalline oxides' values were calculated beforehand in the DFT code, with the same PAW files. A threshold shift is the vacuum step of a blank, which is the same stack with a layer of HfO₂, less this stack's.", "check_against_measurements": "This method missed its check: for six elements, differences between mean shifts were 0.32 V off, where 0.25 was allowed and predicting no change gives 0.44. That supports a large change's direction, and not its size. The other quantities are unchecked. No measured shift was compared for Ba.", "limits": "There is no silicon channel, gate metal or fixed charge, and the layer was put at the interface by hand. The potentials have no explicit long-range electrostatics. PET-MAD's energies favour large dipoles more than r²SCAN's do, so it probably exaggerates differences between layers. The slab's free faces can set its gap. The melt's height is fixed by an assumed volume for each oxide, which the added thickness mostly repeats.", "note": "This is one small glass. Its step scatters from glass to glass by 0.6 to 1.2 V, depending on the layer, so only the mean of many is a prediction. A state's shares are as the DFT code divides it among the atoms, and another division would give other shares.", "zero_of_the_shifts": "The blank only adds HfO₂ to HfO₂, which should shift nothing, yet its vacuum step lies 0.26 ± 0.05 V from that of the stack with no layer, for an unknown cause. So the zero of these shifts is unsure by about that much, and those from the blank were mostly more negative than the measured ones.", "threshold_shift_of_all_cells_V": {"mean": -0.888, "standard_error": 0.074, "cells": 128, "mean_from_the_stack_with_no_layer": -0.624}, "r2SCAN": {"vacuum_step_hafnia_less_silica_eV": -0.475, "slab_gap_eV": 4.196, "highest_filled_state_shares": {"Si": 0.0, "O": 0.92, "Hf": 0.04, "Ba": 0.0, "La": 0.04}, "lowest_empty_state_shares": {"Si": 0.0, "O": 0.4, "Hf": 0.59, "Ba": 0.0, "La": 0.01}, "threshold_shift_V": -0.765, "largest_force_left_eV_per_angstrom": 0.997, "dopants": {"Ba": {"effective_coordination_number": 4.76, "oxygen_bond_angstrom": 2.715, "share_of_its_oxygens_on_Si": 0.8, "share_of_its_oxygens_on_Hf": 0.1}, "La": {"effective_coordination_number": 5.19, "oxygen_bond_angstrom": 2.39, "share_of_its_oxygens_on_Si": 0.31, "share_of_its_oxygens_on_Hf": 0.65}}, "Si_O_Si_bridges": 42, "oxygens_on_one_Si": 12, "O_O_bonds": 0}, "structure_from_the_learned_potentials": {"cell_angstrom": [10.5, 10.5, 30.0], "elements": "Si Si O O O O Si Si O Si Si Si O O Si O O O O O Si Si Si O Si Si O O Si Si O Si O O O O O Si Si O O O O O O O O O O O Si O Si O O O Si O O O Si O O O O O O O O Si Si O O O O O Hf Hf Hf O O O Hf O O O O O Hf O Hf O Hf O O O O Hf O O Hf O Hf Hf Hf O O Hf Hf O Hf O O O O O Hf O O O O O Hf Hf Hf O Hf O Hf O O O O O O Hf O O O O O Hf O Hf O Ba O Ba La O La O O O La La O O O La O O La", "tags": "1110111010001000001010101001111100010000111001100100101001011110011001011121111112121222212121211222122211121122221211122121211222111122222211211111111111111111111", "positions_angstrom": [[3.192, 0.266, 12.822], [8.042, 1.102, 9.414], [1.794, 5.722, 9.813], [2.651, 1.291, 7.467], [2.114, 10.152, 13.878], [9.006, 7.887, 18.569], [4.359, 6.668, 11.623], [8.625, 1.405, 6.358], [8.493, 6.576, 12.475], [2.862, 2.906, 7.398], [1.826, 6.92, 8.75], [10.411, 3.842, 6.308], [7.368, 4.841, 14.269], [6.499, 3.457, 7.631], [7.624, 4.631, 7.675], [4.256, 3.054, 6.476], [7.015, 5.874, 6.851], [8.949, 10.359, 5.935], [3.378, 6.871, 12.871], [7.37, 8.236, 5.809], [9.259, 1.947, 11.844], [3.783, 0.12, 7.505], [2.809, 4.502, 10.169], [3.461, 9.398, 6.474], [7.301, 7.618, 11.932], [7.291, 8.768, 9.016], [8.755, 1.414, 8.001], [1.328, 5.371, 16.032], [0.495, 4.298, 15.142], [7.594, 3.844, 10.473], [5.896, 6.805, 12.132], [1.276, 9.948, 15.28], [2.096, 7.242, 5.604], [6.136, 8.044, 8.126], [7.091, 1.838, 5.872], [4.09, 5.234, 10.843], [9.135, 4.276, 7.221], [0.604, 6.722, 6.092], [6.324, 7.329, 6.662], [3.176, 3.6, 8.856], [0.291, 1.907, 12.381], [8.189, 1.544, 12.995], [7.13, 2.348, 9.893], [7.843, 4.937, 9.239], [9.776, 2.42, 5.726], [7.584, 7.959, 10.374], [1.733, 8.296, 9.668], [1.421, 3.504, 6.891], [3.222, 7.095, 7.927], [9.029, 3.455, 11.214], [3.409, 7.758, 6.449], [8.639, 8.682, 8.056], [8.45, 6.012, 14.042], [4.869, 7.239, 5.94], [4.164, 7.898, 10.551], [10.0, 7.893, 5.827], [8.78, 8.806, 6.408], [2.763, 9.98, 11.43], [7.026, 10.352, 9.263], [6.503, 4.113, 11.585], [1.592, 2.832, 12.58], [9.97, 5.399, 14.324], [1.934, 3.709, 11.266], [5.224, 0.85, 7.28], [3.758, 9.966, 8.966], [1.422, 3.77, 13.883], [2.902, 1.887, 12.723], [0.204, 5.249, 5.471], [0.657, 6.54, 7.709], [3.136, 9.07, 10.142], [5.748, 2.313, 6.759], [9.154, 0.883, 10.585], [8.777, 1.019, 19.248], [8.884, 3.699, 19.584], [8.002, 2.514, 24.524], [0.036, 0.486, 15.477], [0.1, 4.465, 20.392], [4.968, 4.246, 20.442], [5.108, 7.669, 20.362], [1.106, 7.872, 18.569], [3.718, 7.842, 17.434], [2.752, 6.018, 24.517], [10.426, 7.769, 20.282], [10.444, 2.516, 24.466], [0.604, 8.48, 15.067], [8.004, 6.012, 24.519], [2.745, 9.517, 24.521], [10.397, 7.769, 22.51], [9.148, 7.765, 24.096], [9.123, 9.431, 20.512], [6.561, 9.513, 22.996], [3.771, 2.586, 20.335], [9.149, 0.762, 24.098], [1.212, 6.126, 20.927], [7.675, 4.26, 22.707], [8.296, 7.352, 14.956], [0.697, 1.127, 18.472], [3.896, 0.764, 24.096], [5.148, 0.763, 22.512], [7.677, 0.761, 22.71], [9.679, 1.45, 17.084], [5.148, 7.762, 22.51], [3.896, 7.766, 24.093], [3.898, 4.265, 24.098], [10.4, 0.607, 20.425], [6.278, 9.588, 20.86], [3.378, 3.01, 17.381], [1.312, 6.018, 22.99], [7.795, 9.537, 18.95], [6.287, 5.931, 20.931], [6.562, 6.012, 22.995], [7.676, 7.765, 22.708], [5.148, 4.264, 22.513], [10.399, 0.764, 22.511], [1.153, 9.584, 20.769], [10.444, 6.017, 24.464], [6.84, 4.218, 16.11], [6.132, 9.965, 15.698], [3.454, 0.595, 18.711], [2.426, 7.769, 22.702], [2.427, 0.768, 22.705], [3.808, 9.158, 20.126], [6.561, 2.51, 22.996], [7.393, 2.49, 19.129], [1.309, 9.518, 22.991], [9.326, 6.089, 20.418], [4.85, 0.561, 20.312], [10.44, 9.518, 24.466], [1.312, 2.517, 22.993], [2.75, 2.517, 24.522], [6.044, 4.004, 18.72], [1.411, 4.225, 18.88], [6.372, 7.999, 18.87], [8.387, 5.321, 16.873], [5.186, 9.513, 24.464], [9.149, 4.262, 24.094], [5.192, 2.513, 24.47], [5.194, 6.017, 24.47], [7.997, 9.514, 24.529], [2.426, 4.267, 22.707], [4.052, 5.922, 19.766], [2.314, 2.4, 18.896], [10.398, 4.263, 22.508], [2.647, 9.126, 18.349], [5.772, 2.686, 15.197], [0.949, 7.34, 12.716], [5.366, 5.469, 16.386], [5.107, 7.725, 14.975], [10.093, 7.044, 16.644], [6.148, 0.71, 18.755], [3.245, 5.437, 17.495], [10.326, 3.12, 15.992], [6.308, 2.46, 20.877], [2.362, 10.07, 16.483], [4.799, 1.042, 16.571], [5.962, 2.405, 12.969], [4.715, 0.23, 13.235], [0.908, 2.439, 20.823], [7.288, 8.917, 12.838], [8.104, 9.932, 14.68], [8.632, 10.165, 17.129], [7.826, 2.466, 17.099], [7.635, 5.948, 18.93]]}, "structure_after_r2SCAN": {"cell_angstrom": [10.5, 10.5, 30.0], "elements": "Si Si O O O O Si Si O Si Si Si O O Si O O O O O Si Si Si O Si Si O O Si Si O Si O O O O O Si Si O O O O O O O O O O O Si O Si O O O Si O O O Si O O O O O O O O Si Si O O O O O Hf Hf Hf O O O Hf O O O O O Hf O Hf O Hf O O O O Hf O O Hf O Hf Hf Hf O O Hf Hf O Hf O O O O O Hf O O O O O Hf Hf Hf O Hf O Hf O O O O O O Hf O O O O O Hf O Hf O Ba O Ba La O La O O O La La O O O La O O La", "tags": "1110111010001000001010101001111100010000111001100100101001011110011001011121111112121222212121211222122211121122221211122121211222111122222211211111111111111111111", "positions_angstrom": [[3.385, 0.256, 12.753], [8.052, 1.098, 9.424], [1.809, 5.708, 9.805], [2.651, 1.291, 7.467], [2.755, 10.069, 14.103], [9.154, 7.629, 18.444], [4.406, 6.676, 11.587], [8.625, 1.405, 6.358], [8.463, 6.408, 12.395], [2.862, 2.906, 7.398], [1.826, 6.92, 8.75], [10.411, 3.842, 6.308], [7.149, 4.801, 14.193], [6.499, 3.457, 7.631], [7.624, 4.631, 7.675], [4.256, 3.054, 6.476], [7.015, 5.874, 6.851], [8.949, 10.359, 5.935], [3.442, 6.699, 12.852], [7.37, 8.236, 5.809], [9.326, 1.962, 11.796], [3.783, 0.12, 7.505], [2.883, 4.526, 10.152], [3.461, 9.398, 6.474], [7.393, 7.554, 11.851], [7.291, 8.768, 9.016], [8.755, 1.414, 8.001], [1.193, 5.352, 15.94], [0.43, 4.214, 15.077], [7.641, 3.86, 10.463], [5.924, 6.897, 12.113], [1.552, 9.636, 15.135], [2.096, 7.242, 5.604], [6.136, 8.044, 8.126], [7.091, 1.838, 5.872], [4.189, 5.3, 10.691], [9.135, 4.276, 7.221], [0.604, 6.722, 6.092], [6.324, 7.329, 6.662], [3.176, 3.6, 8.856], [0.37, 1.916, 12.286], [8.272, 1.584, 12.956], [7.161, 2.357, 9.907], [7.843, 4.937, 9.239], [9.776, 2.42, 5.726], [7.608, 7.842, 10.276], [1.723, 8.3, 9.644], [1.421, 3.504, 6.891], [3.222, 7.095, 7.927], [9.091, 3.472, 11.167], [3.409, 7.758, 6.449], [8.639, 8.682, 8.056], [8.334, 5.876, 13.98], [4.869, 7.239, 5.94], [4.139, 7.937, 10.574], [10.0, 7.893, 5.827], [8.78, 8.806, 6.408], [2.71, 10.007, 11.442], [7.026, 10.352, 9.263], [6.539, 4.209, 11.52], [1.666, 2.816, 12.575], [9.817, 5.182, 14.241], [2.095, 3.723, 11.297], [5.224, 0.85, 7.28], [3.758, 9.966, 8.966], [1.42, 3.854, 13.786], [2.922, 1.842, 12.825], [0.204, 5.249, 5.471], [0.657, 6.54, 7.709], [3.102, 9.096, 10.159], [5.748, 2.313, 6.759], [9.2, 0.888, 10.549], [8.983, 0.744, 18.994], [9.083, 3.427, 19.314], [8.252, 2.247, 24.259], [0.406, 0.284, 15.337], [0.255, 4.178, 20.171], [5.203, 3.941, 20.2], [5.098, 7.348, 19.915], [1.222, 7.521, 18.346], [3.943, 7.525, 18.1], [3.002, 5.752, 24.252], [10.577, 7.458, 20.057], [10.693, 2.25, 24.201], [0.751, 8.332, 14.576], [8.254, 5.746, 24.254], [2.995, 9.251, 24.256], [10.647, 7.503, 22.245], [9.398, 7.499, 23.831], [9.354, 9.189, 20.338], [6.811, 9.247, 22.731], [3.982, 2.306, 20.158], [9.399, 0.496, 23.833], [1.408, 5.848, 20.652], [7.924, 3.994, 22.442], [8.209, 7.264, 14.823], [0.918, 0.827, 18.262], [4.145, 0.498, 23.832], [5.397, 0.497, 22.247], [7.927, 0.495, 22.445], [9.91, 1.174, 16.878], [5.398, 7.496, 22.244], [4.145, 7.5, 23.828], [4.148, 3.999, 23.833], [10.566, 0.348, 20.175], [6.619, 9.433, 20.572], [3.516, 2.8, 17.243], [1.562, 5.752, 22.725], [7.936, 9.282, 18.821], [6.404, 5.698, 20.639], [6.812, 5.746, 22.73], [7.926, 7.498, 22.443], [5.397, 3.998, 22.248], [10.649, 0.498, 22.246], [1.398, 9.321, 20.34], [10.694, 5.751, 24.198], [6.752, 4.067, 16.085], [6.114, 9.722, 15.476], [3.615, 0.328, 18.531], [2.675, 7.503, 22.437], [2.677, 0.502, 22.44], [4.036, 9.061, 20.246], [6.811, 2.244, 22.732], [7.595, 2.21, 18.803], [1.559, 9.252, 22.726], [9.491, 5.799, 20.295], [5.114, 0.328, 20.128], [10.69, 9.252, 24.201], [1.562, 2.251, 22.728], [3.0, 2.251, 24.257], [6.267, 3.74, 18.395], [1.526, 3.922, 18.651], [6.569, 7.744, 18.643], [8.367, 5.168, 16.631], [5.436, 9.247, 24.199], [9.399, 3.996, 23.829], [5.442, 2.247, 24.205], [5.444, 5.751, 24.204], [8.247, 9.248, 24.264], [2.676, 4.0, 22.442], [4.116, 5.466, 19.631], [2.507, 2.132, 18.751], [10.648, 3.997, 22.243], [2.692, 8.924, 18.527], [5.806, 2.509, 15.142], [0.947, 6.688, 12.564], [5.27, 5.318, 16.324], [5.206, 7.425, 14.889], [10.102, 7.157, 16.394], [6.336, 0.461, 18.469], [3.129, 5.273, 17.456], [10.473, 2.911, 15.859], [6.558, 2.191, 20.6], [2.387, 9.345, 16.489], [4.838, 0.803, 16.402], [6.016, 2.484, 12.888], [4.963, 0.349, 12.755], [1.112, 2.167, 20.584], [7.555, 8.907, 12.635], [8.1, 9.936, 14.512], [8.879, 9.823, 16.879], [8.035, 2.152, 16.82], [7.843, 5.69, 18.774]]}, "run_times": ["melt and quench of 2 cells with the learned potential PET-MAD, 64 runs (163 atoms): 2,052 to 6,384 s each on 4 vCPUs (AMD EPYC, Intel Xeon).", "r²SCAN relaxation, 128 runs (163 atoms): 150 to 1,364 s each on 16 vCPUs (AMD EPYC, Intel Xeon).", "HSE06 single point, 4 runs (163 atoms): 572 to 714 s each on 16 vCPUs (AMD EPYC)."]}